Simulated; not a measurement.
{"formula": "BaSnN2", "space_group": "I-42d", "property": "infrared spectrum", "method": {"name": "r²SCAN, from the harmonic vibrations at Γ and the Born charges", "program": "dft", "known_error": "In our tests of r²SCAN on 200 measured infrared and Raman lines of 41 crystals, half of the frequencies were within 1.6% and nine in ten within 7%, soft ones worst, but no intensity was compared with a measurement."}, "notes": ["By symmetry, the optical modes are A1 + 3B1, seen in Raman spectra alone; 3B2 + 6E, seen in both Raman and infrared spectra; and 2A2, seen in neither.", "Only a few kinds of bond are examined in naming a mode's motion, so it may also stretch others.", "The lines are at their harmonic, transverse frequencies. Stability away from Γ wasn't calculated. Intensities are areas, averaged over directions and for a mole of the formula as it's written. A relative one has the largest as 100, and is null where symmetry forbids the line. Brackets give the direction of the field that is absorbed. Only the main shares of the kinetic energy are given.", "The values leave out spin–orbit coupling.", "The remaining notes are on the crystal's structure and ground state.", "The gap in r²SCAN is typically 20 to 30% too narrow, by our tests."], "structure": {"cell": {"a": 6.135, "c": 7.884}, "sites": [["Ba", "4a", 0, 0, 0], ["Sn", "4b", 0, 0, 0.5], ["N", "8d", 0.3362, 0.25, 0.125]], "relaxed_in": "r²SCAN", "starting_structure": "a calculated one from the Alexandria database"}, "values": {"infrared_active_lines": 9, "strongest_line_cm-1": 438, "its_intensity_km_per_mol": 1933, "total_intensity_km_per_mol": 4225, "highest_polar_longitudinal_frequency_cm-1": 687, "lines": [{"frequency_cm-1": 98, "symmetry": "B1", "relative_intensity": null, "raman_active": true, "kinetic_energy": "Ba 100%"}, {"frequency_cm-1": 102, "symmetry": "B2 (∥ c)", "relative_intensity": 5, "raman_active": true, "kinetic_energy": "Ba 52%, Sn 36%"}, {"frequency_cm-1": 118, "symmetry": "E (⊥ c)", "relative_intensity": 1, "raman_active": true, "kinetic_energy": "Ba 93%"}, {"frequency_cm-1": 121, "symmetry": "E (⊥ c)", "relative_intensity": 10, "raman_active": true, "kinetic_energy": "Ba 55%, Sn 35%"}, {"frequency_cm-1": 177, "symmetry": "E (⊥ c)", "relative_intensity": 4, "raman_active": true, "kinetic_energy": "N 87%"}, {"frequency_cm-1": 199, "symmetry": "B1", "relative_intensity": null, "raman_active": true, "kinetic_energy": "Sn 98%"}, {"frequency_cm-1": 202, "symmetry": "E (⊥ c)", "relative_intensity": 7, "raman_active": true, "kinetic_energy": "Sn 89%"}, {"frequency_cm-1": 241, "symmetry": "A2", "relative_intensity": null, "raman_active": false, "kinetic_energy": "N 100%"}, {"frequency_cm-1": 243, "symmetry": "B2 (∥ c)", "relative_intensity": 28, "raman_active": true, "kinetic_energy": "N 82%, Sn 18%"}, {"frequency_cm-1": 438, "symmetry": "E (⊥ c)", "relative_intensity": 100, "raman_active": true, "kinetic_energy": "N 84%, Sn 16%", "motion": "stretches Sn–N"}, {"frequency_cm-1": 447, "symmetry": "A1", "relative_intensity": null, "raman_active": true, "kinetic_energy": "N 100%"}, {"frequency_cm-1": 491, "symmetry": "B1", "relative_intensity": null, "raman_active": true, "kinetic_energy": "N 98%"}, {"frequency_cm-1": 599, "symmetry": "B2 (∥ c)", "relative_intensity": 22, "raman_active": true, "kinetic_energy": "N 96%", "motion": "stretches Sn–N"}, {"frequency_cm-1": 633, "symmetry": "E (⊥ c)", "relative_intensity": 41, "raman_active": true, "kinetic_energy": "N 95%", "motion": "stretches Sn–N"}, {"frequency_cm-1": 681, "symmetry": "A2", "relative_intensity": null, "raman_active": false, "kinetic_energy": "N 100%", "motion": "stretches Sn–N"}]}, "ground_state": {"method": "r²SCAN", "program": "dft", "energy_above_hull_meV_per_atom": 82, "magnetic_order": "none"}, "notes_on_the_results": {"notes": ["The Born charges, as means over directions and each element's atoms, are 2.70 for Ba, 3.25 for Sn and −2.97 for N. A line's dipole needn't follow from the mean Born charges, since their principal values run from −3.57 to −2.36 for N."]}, "run_times": {"this_property": ["r²SCAN DFPT Γ-point phonons, permittivity and Born charges with their ground state (8 atoms, 5×5×5 k-mesh, further k-points of its own for the field's response): 48 s on 16 vCPUs (Intel Xeon)."]}}